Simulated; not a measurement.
{"formula": "NaScCl4", "space_group": "Pbcn", "property": "Seebeck coefficient against doping and temperature", "of": {"carriers": "electrons"}, "method": {"name": "Boltzmann equation at a constant relaxation time, on r²SCAN's bands with spin–orbit coupling and without rVV10", "program": "The DFT code and BoltzTraP2 26.3.1", "known_error": "In our only tests with gaps over 1 eV in r²SCAN, on three oxides and TiCoSb, whose gaps reach 2.2 eV, it fell short of all 14 measured coefficients, typically by a third. Our checks add no k-points between the lines that a note describes, so a value can occasionally be off by several times what they show, above all where many bands cross near an edge, as in a supercell."}, "notes": ["Each mass is that of one parabolic band with as many electrons and the same conductivity or Seebeck coefficient.", "The values without an axis are for grains of all orientations side by side.", "While one sign of carrier conducts, the coefficient depends on how the relaxation time changes with energy, and not on its length. The second set of values has scattering in proportion to the density of states, which in doped crystals missed measurements by more, nearly always falling short, and sometimes had the wrong sign.", "Doping only moves the Fermi level in the static crystal's bands, which is crude at 10²¹ per cm³. Phonon drag and polarons are left out, and whether the crystal can be so doped or so heated isn't calculated.", "The remaining notes are on the crystal's structure and ground state.", "The gap of a halide in r²SCAN+rVV10 is typically 25 to 35% too narrow, by our tests."], "caution": "Some of these results are doubtful; see the notes after them.", "structure": {"cell": {"a": 6.092, "b": 15.35, "c": 6.347}, "sites": [["Na", "4c", 0, 0.1797, 0.25], ["Sc", "4c", 0, 0.4289, 0.25], ["Cl", "8d", 0.2298, 0.4498, 0.574], ["Cl", "8d", 0.239, 0.3205, 0.1038]], "relaxed_in": "r²SCAN+rVV10", "starting_structure": "a measured one from the Crystallography Open Database"}, "values": {"net_doping_per_cm3": [1e+18, 1e+19, 1e+20, 1e+21], "seebeck_coefficient_microvolt_per_K": {"300 K": [-781, -582, -384, -183], "600 K": [-817, -619, -420, -219], "900 K": [-838, -640, -441, -241]}, "seebeck_coefficient_with_scattering_by_density_of_states_microvolt_per_K": {"300 K": [-755, -557, -358, -160], "600 K": [-814, -615, -417, -219], "900 K": [-842, -644, -445, -246]}, "seebeck_coefficient_by_axis_microvolt_per_K": {"a": {"300 K": [-760, -561, -362, -160], "600 K": [-802, -604, -405, -204], "900 K": [-835, -637, -438, -239]}, "b": {"300 K": [null, null, null, null], "600 K": [null, null, null, null], "900 K": [null, null, null, null]}, "c": {"300 K": [-783, -584, -386, -185], "600 K": [-816, -617, -419, -217], "900 K": [-835, -637, -438, -237]}}, "conductivity_over_relaxation_time_1e18_per_ohm_m_s": {"300 K": [0.0027, 0.027, 0.27, 2.5], "600 K": [0.0016, 0.016, 0.16, 1.5], "900 K": [0.0011, 0.011, 0.11, 1.0]}, "conductivity_over_relaxation_time_by_axis_1e18_per_ohm_m_s": {"a": {"300 K": [0.0016, 0.016, 0.16, 1.4], "600 K": [0.00085, 0.0084, 0.084, 0.75], "900 K": [0.00056, 0.0056, 0.055, 0.51]}, "b": {"300 K": [null, null, null, null], "600 K": [null, null, null, null], "900 K": [null, null, null, null]}, "c": {"300 K": [0.006, 0.06, 0.59, 5.5], "600 K": [0.0036, 0.036, 0.36, 3.3], "900 K": [0.0025, 0.025, 0.24, 2.3]}}, "fermi_level_above_the_conduction_band_bottom_eV": {"300 K": [-0.19, -0.12, -0.07, 0.0], "600 K": [-0.42, -0.3, -0.18, -0.06], "900 K": [-0.67, -0.49, -0.31, -0.12]}, "conductivity_mass_in_electron_masses": {"300 K": [11, 11, 11, 11], "600 K": [18, 18, 18, 19], "900 K": [26, 26, 26, 27]}, "seebeck_mass_in_electron_masses": {"300 K": [9.2, 9.2, 9.2, 8.3], "600 K": [6.1, 6.1, 6.1, 5.6], "900 K": [4.8, 4.8, 4.8, 4.5]}, "highest_power_factor_over_relaxation_time_1e10_W_per_m_K2_s": {"300 K": 8.3, "600 K": 7.1, "900 K": 6.0}, "doping_at_that_power_factor_per_cm3": {"300 K": 9e+20, "600 K": 1e+21, "900 K": 1e+21}, "seebeck_coefficient_at_that_power_factor_microvolt_per_K": {"300 K": -190, "600 K": -219, "900 K": -241}, "gap_of_these_bands_eV": 4.22}, "ground_state": {"method": "r²SCAN+rVV10", "program": "dft", "energy_above_hull_meV_per_atom": 1, "magnetic_order": "none"}, "notes_on_the_results": {"notes": ["The electrons are so heavy that they may hop rather than move in bands, which the calculation assumes.", "The bands have a gap of 4.22 eV, against a gap of 4.22 eV without spin–orbit coupling.", "The sums count the calculated bands' states within 1.2 eV of the band edges, with BoltzTraP2's limit on the Fermi function's argument (fd._FD_XMAX) set to 60. For the second set, our script finds the mean squared velocity at each energy in bins of 0.005 meV, on up to eight randomly shifted k-meshes.", "BoltzTraP2 interpolated the bands from 162 k-points that symmetry leaves distinct, and misses further points near the edges by about 3 meV. The crystal's lattice planes lie up to 15.3 Å apart, so each k-point near a band edge was put on a line of 16 across the zone, at right angles to those planes. As a check, the sums were repeated with lines of half as many, and with a Fourier series that is smoother from one line to the next, each time with other random shifts. That changes the given tables of Seebeck coefficients and conductivities by 3% or less, with a coefficient's size taken as at least 86 μV/K and at most 500. Any that it changes by over 5%, or doesn't give, is null, as is an axis's coefficient wherever its conductivity is. So is any mass or power factor that rests on one, or itself changes by over 10%, or whose best doping isn't settled.", "The highest power factor is sought among the dopings of 10¹⁷ to 10²¹ per cm³ that give the coefficient the carriers' own sign, and leave the Fermi level within 0.5 eV of the gap. At 600 and 900 K it is still rising at one of those limits.", "The remaining notes are on the crystal's structure and ground state.", "Learned potentials relaxed some other structures of this formula and put them higher, and DFT didn't calculate them, so one may still be lower."]}, "run_times": {"this_property": ["r²SCAN single point (24 atoms, 18 k-points): 14 s on 4 vCPUs (AMD EPYC).", "r²SCAN single point (24 atoms, 72 k-points): 11 s on 16 vCPUs (AMD EPYC).", "r²SCAN single point with band energies, 3 runs (24 atoms, 18 k-points): from 10 s (bands at 17 k-points) to 16 s (bands at 49 k-points) on 16 vCPUs (AMD EPYC), summing to 38 s.", "r²SCAN+SOC single point with band energies, 2 runs (24 atoms, 18 k-points): 29 s (bands at 22 k-points) and 43 s (bands at 47 k-points) on 16 vCPUs.", "r²SCAN+SOC single point with band energies (24 atoms, 18 k-points, bands at 139 k-points): 3.7 min on 16 vCPUs (Intel Xeon).", "BoltzTraP2, band interpolation and Boltzmann transport, 3 runs (24 atoms, 35 bands): from 24 s (90 irreducible k-points) to 34 s (162 irreducible k-points) on 4 vCPUs (AMD EPYC), summing to 87 s.", "Together these used 99 vCPU-minutes."]}}